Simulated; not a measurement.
{"formula": "Tl4CdPu3O12", "space_group": "Im-3m", "property": "magnetic ground state among collinear orders", "method": {"name": "r²SCAN+U (U = 1 eV on Pu)", "program": "dft", "known_error": "Our tests don't give its error for the magnetic order of a compound of Np or Pu, and it can choose the wrong order, or give one to a crystal that really has none."}, "notes": ["The moments are spins alone, and a site's is that within a sphere whose radius is about 0.4 of its atom's shortest bond.", "A label such as O1 counts that element's sites, in the structure's order.", "The values with spin–orbit coupling rest on a further run, with no atom moved and the spins started along c. All the others leave it out. A small change in an actinide's spin doesn't show that the coupling matters little.", "The moments on plutonium are the spins alone, without the orbital moment, which opposes the spin and is usually as large or larger. The real moments on plutonium, and their order, may be quite different, or they may vanish."], "caution": "Some of these results are doubtful; see the notes after them.", "values": {"magnetic_order": "ferromagnetic", "kind_of_order_is_decided_in_this_method": false, "net_moment_μB_per_formula_unit": 6.0, "magnetisation_T": 0.22, "site_moments_μB": {"Pu": 2.01, "O1": -0.1, "O2": -0.14}, "with_spin_orbit": {"sizes_of_spin_moments_μB": {"Pu": 1.83}, "net_spin_moment_μB_per_formula_unit": 5.64}, "without_it_on_the_same_k_points": {"sizes_of_spin_moments_μB": {"Pu": 2.01}, "net_spin_moment_μB_per_formula_unit": 6.0}, "list_of_orders": [{"order": "parallel spins", "energy_meV_per_magnetic_atom": 0}, {"order": "spins opposed in 1/3 of the Pu–Pu pairs at 4.29 Å and 2/3 at 6.07 Å", "energy_meV_per_magnetic_atom": 1.2}, {"order": "spins opposed in 1/3 of the Pu–Pu pairs at 4.29 Å and half at 6.07 Å", "energy_meV_per_magnetic_atom": 2.0}, {"order": "spins opposed in 2/3 of the Pu–Pu pairs at 4.29 Å and 2/3 at 6.07 Å", "energy_meV_per_magnetic_atom": 6.7}, {"order": "spins opposed in all of the Pu–Pu pairs at 4.29 Å and none at 6.07 Å", "energy_meV_per_magnetic_atom": 14.9}]}, "structure": {"cell": {"a": 8.578}, "sites": [["Tl", "8c", 0.25, 0.25, 0.25], ["Cd", "2a", 0, 0, 0], ["Pu", "6b", 0, 0.5, 0.5], ["O", "12d", 0.25, 0, 0.5], ["O", "12e", 0.2748, 0, 0]], "relaxed_in": "r²SCAN+U (U = 1 eV on Pu)", "starting_structure": "a calculated one from the Alexandria database"}, "ground_state": {"method": "r²SCAN+U", "program": "dft", "energy_above_hull_meV_per_atom": 182}, "notes_on_the_results": {"notes": ["By their coarse meshes of k-points, the list's energies can be several meV off.", "The magnetic order is undecided, since the lowest states are too close to rank with confidence. One of them has opposed spins and no net moment, and the values are for another. The pairs that O bridges at over 140° are Pu–O–Pu at 4.29 Å (180°).", "This is the lowest state found from seven collinear starts. The list's distances and energies, per Pu, are from rougher runs with fewer k-points, on the structure relaxed from parallel spins. With the two compared states relaxed and with the full k-points, the best other state lies 0.7 meV per Pu higher. The gap depends on the order: in r²SCAN+U and on the same k-points, another state, with opposed spins and no net moment, has a gap that is 0.18 eV wider. The list leaves out the state without moments, which lies at +682.", "An order of the f orbitals shifts atoms by up to 0.05 Å, which is averaged out in the structure that is given. Before that averaging, Pu has 6 O (2 at 1.93, 2 at 2.09 and 2 at 2.20 Å).", "The electrons with a U may settle in several states, and this is the lowest that a search found in this cell. The orbitals with a U have less symmetry than the starting structure, and the atoms were free to follow."]}}